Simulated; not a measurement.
{"material": "amorphous Si₇₅Al₂₅ oxynitride with 5% N", "family": "silicate glasses and oxynitrides", "design": {"base": "Si", "second": "Al", "second_percent": 25, "third": null, "third_percent": 0, "fourth": null, "fourth_percent": 0, "nitrogen": 5}, "nominal_atomic_percent": {"Al": 8.84, "N": 3.23, "O": 61.42, "Si": 26.51}, "method": "One cell of this glass, which learned potentials quenched from the melt and DFT then relaxed. One cell's values scatter about the glass's. Springs kept the hot anions from pairing. So fast a quench leaves more disorder than a real glass has, and the composition may really crystallise or unmix. VASP then calculated the cells in r²SCAN+rVV10 at one k-point, without spin. A cell counts as relaxed if no force is over 0.15 eV/Å. A learned potential proposes how the ions follow a strain or a field, and directions in which it slides are pinned. That can leave one cell's modulus a fifth too high. The moduli are Voigt's averages, an upper bound. Neighbours are counted within 1.32 times the cation's usual distance to its three nearest anions, and their means are over the cations. The mean bond length averages each kind of bond's median. The formation energy is from the elements' crystals and molecules, whose runs had their own cutoff and k-meshes, with no correction. The electrons' responses are plain r²SCAN's. The spectrum is of independent electrons on a finer mesh, with the empty bands raised by HSE06's shift. Tauc's line is fitted where α is 30,000 to 200,000 per cm, and no gap is given where it ends well below the cells' lowest transitions. The index is at 633 nm, from ε∞ in a finite field, with that spectrum's dispersion.", "check_against_measurements": {"summary": "Against measurements on dense films and bulk glasses of oxides and oxynitrides, this method's mean error, and its root-mean-square error in a change, were: density 1% low and 5% (45 cases); Young's modulus 18% low and 21% (29 cases); index 1% high and 3% (34 cases); dielectric constant κ 3% low and 37% (76 cases); Tauc gap 13% low and 23% (31 cases, and 1 with no value). Over amorphous materials of all sorts, they were 1% high and 2% for 50 bond lengths, and 1% high and 13% for 53 coordination numbers. No formation energy or thermal conductivity was compared.", "properties": {"density": {"bar": "met", "least_change_taken_as_resolved": "12%"}, "Young's modulus": {"bar": "missed, with an error in a change of 21% (23% among films), against a bar of 11% and 64% for predicting no change", "least_change_taken_as_resolved": "26%"}, "refractive index": {"bar": "missed, with an error in a change of 4.1% among films, against a bar of 3.5% and 19% for predicting no change", "least_change_taken_as_resolved": "7%"}, "dielectric constant κ": {"bar": "missed, with an error in a change of 37% (45% among films), against a bar of 15% and 90% for predicting no change", "least_change_taken_as_resolved": "57%"}, "Tauc gap": {"bar": "missed, with an error in a change of 23%, against a bar of 9% and 39% for predicting no change", "least_change_taken_as_resolved": "26%"}, "mean bond length": {"bar": "missed, with an error in a change of 2.7% among films, against a bar of 2% and 22% for predicting no change", "least_change_taken_as_resolved": "4%"}, "mean coordination number": {"bar": "missed, with an error in a change of 13% (15% among films), against a bar of 10% and 69% for predicting no change", "least_change_taken_as_resolved": "17%"}}}, "atoms_in_the_cell": {"Al": 9, "N": 3, "O": 61, "Si": 26}, "density_g_per_cm3": 2.522, "youngs_modulus_gpa": 93.695, "mean_coordination": 4.029, "mean_bond_length_angstrom": 1.66, "formation_energy_ev_per_atom": -2.904, "static_dielectric_constant": 4.896, "refractive_index": 1.551, "tauc_gap_ev": 6.55, "bulk_modulus_gpa": 55.977, "shear_modulus_gpa": 38.367, "electronic_dielectric_constant": 2.376, "hse06_gap_between_levels_at_gamma_ev": 5.597, "failures": [], "structure_from_the_learned_potential": {"cubic_cell_side_angstrom": 10.964, "positions_angstrom": {"Al": [[10.6, 9.568, 0.242], [10.571, 7.01, 0.855], [2.831, 2.735, 9.997], [4.236, 8.888, 5.551], [7.596, 9.162, 2.767], [2.474, 8.141, 10.439], [4.165, 9.94, 0.486], [10.814, 3.44, 8.47], [8.927, 1.416, 0.218]], "N": [[3.658, 8.821, 7.327], [2.664, 6.796, 9.199], [4.753, 7.065, 5.21]], "O": [[9.703, 5.599, 1.044], [2.923, 1.097, 3.007], [8.202, 4.038, 2.452], [4.119, 8.095, 0.402], [3.327, 6.107, 1.729], [0.457, 4.916, 9.175], [0.91, 10.344, 3.372], [7.618, 4.426, 10.827], [3.324, 1.702, 0.364], [1.334, 1.376, 6.288], [1.089, 3.11, 4.407], [3.958, 3.331, 8.862], [10.045, 0.146, 0.023], [1.116, 8.217, 7.507], [9.163, 5.947, 4.031], [10.896, 3.478, 6.76], [9.807, 7.041, 6.361], [9.577, 8.133, 10.801], [6.479, 3.065, 8.076], [9.197, 2.827, 8.749], [6.403, 10.373, 2.849], [5.602, 10.79, 0.121], [7.765, 1.181, 1.436], [4.761, 4.639, 6.672], [2.678, 6.322, 6.615], [8.647, 9.523, 5.861], [5.732, 5.281, 9.031], [5.352, 1.741, 2.276], [1.325, 4.834, 2.543], [7.382, 1.465, 4.072], [7.447, 6.915, 9.966], [5.618, 5.858, 0.59], [10.873, 7.986, 4.185], [7.385, 7.903, 7.01], [7.541, 1.1, 9.511], [1.358, 2.259, 8.915], [9.658, 2.971, 0.472], [9.732, 8.899, 8.238], [9.918, 1.711, 4.999], [5.334, 7.49, 2.641], [0.861, 9.052, 10.006], [7.545, 9.519, 9.907], [7.482, 8.237, 1.313], [6.603, 5.489, 3.93], [3.11, 4.866, 4.586], [3.54, 3.528, 2.118], [7.987, 1.559, 6.723], [9.231, 9.712, 3.004], [3.147, 0.538, 8.004], [2.317, 4.382, 10.893], [7.142, 8.099, 4.269], [5.517, 10.568, 8.51], [5.758, 9.769, 5.73], [3.329, 9.72, 9.85], [0.145, 8.559, 1.673], [1.206, 6.714, 0.185], [0.622, 5.64, 4.961], [0.555, 10.804, 8.16], [8.182, 3.704, 5.094], [3.263, 9.686, 4.353], [2.908, 9.925, 1.664]], "Si": [[6.517, 10.753, 9.774], [1.632, 5.668, 9.922], [1.618, 1.0, 7.812], [3.799, 1.943, 1.93], [5.921, 6.935, 4.04], [1.562, 4.617, 4.162], [10.346, 6.634, 4.893], [5.191, 4.05, 8.131], [2.602, 7.522, 7.665], [2.546, 10.475, 3.161], [3.898, 5.692, 5.763], [10.735, 9.226, 3.177], [7.823, 2.194, 8.209], [2.613, 4.696, 1.589], [6.738, 0.967, 2.64], [6.618, 5.581, 10.321], [8.833, 4.25, 0.96], [7.935, 8.212, 10.757], [8.341, 2.069, 5.204], [0.334, 9.247, 8.433], [0.278, 2.423, 5.614], [7.096, 8.964, 5.76], [8.058, 4.762, 3.881], [3.955, 10.116, 8.357], [8.985, 8.296, 6.945], [4.662, 6.883, 1.333]]}}, "structure_relaxed_by_dft": {"cubic_cell_side_angstrom": 10.944, "positions_angstrom": {"Al": [[10.596, 9.563, 0.257], [10.557, 6.998, 0.865], [2.814, 2.731, 9.98], [4.222, 8.876, 5.534], [7.571, 9.127, 2.759], [2.475, 8.128, 10.433], [4.147, 9.941, 0.479], [10.795, 3.44, 8.446], [8.913, 1.418, 0.203]], "N": [[3.658, 8.806, 7.308], [2.679, 6.787, 9.19], [4.749, 7.055, 5.213]], "O": [[9.668, 5.6, 1.049], [2.917, 1.103, 3.012], [8.189, 4.021, 2.452], [4.119, 8.1, 0.411], [3.325, 6.1, 1.709], [0.458, 4.914, 9.148], [0.892, 10.345, 3.379], [7.601, 4.402, 10.804], [3.312, 1.697, 0.362], [1.35, 1.363, 6.26], [1.086, 3.104, 4.379], [3.941, 3.335, 8.853], [10.035, 0.153, 0.008], [1.115, 8.201, 7.504], [9.139, 5.934, 4.04], [10.877, 3.455, 6.735], [9.774, 7.025, 6.375], [9.575, 8.127, 10.793], [6.452, 3.032, 8.05], [9.176, 2.837, 8.728], [6.374, 10.338, 2.825], [5.585, 10.789, 0.122], [7.749, 1.17, 1.417], [4.745, 4.613, 6.646], [2.668, 6.308, 6.605], [8.63, 9.513, 5.864], [5.734, 5.266, 8.995], [5.345, 1.75, 2.274], [1.309, 4.846, 2.529], [7.37, 1.433, 4.06], [7.463, 6.896, 9.926], [5.622, 5.864, 0.575], [10.841, 7.984, 4.207], [7.354, 7.9, 7.024], [7.543, 1.099, 9.5], [1.355, 2.266, 8.892], [9.654, 2.965, 0.475], [9.713, 8.892, 8.247], [9.908, 1.683, 4.973], [5.331, 7.471, 2.644], [0.874, 9.042, 10.003], [7.533, 9.503, 9.897], [7.471, 8.196, 1.309], [6.585, 5.466, 3.933], [3.103, 4.866, 4.564], [3.526, 3.53, 2.12], [7.98, 1.532, 6.71], [9.198, 9.691, 3.0], [3.154, 0.549, 7.991], [2.308, 4.373, 10.869], [7.133, 8.079, 4.269], [5.52, 10.553, 8.489], [5.743, 9.761, 5.707], [3.331, 9.702, 9.824], [0.148, 8.546, 1.691], [1.202, 6.703, 0.188], [0.615, 5.63, 4.96], [0.56, 10.791, 8.145], [8.168, 3.675, 5.088], [3.246, 9.656, 4.331], [2.879, 9.924, 1.648]], "Si": [[6.509, 10.74, 9.761], [1.633, 5.667, 9.897], [1.624, 1.004, 7.793], [3.79, 1.945, 1.929], [5.911, 6.914, 4.042], [1.553, 4.615, 4.148], [10.318, 6.624, 4.906], [5.178, 4.034, 8.107], [2.605, 7.509, 7.655], [2.526, 10.464, 3.153], [3.889, 5.681, 5.751], [10.706, 9.217, 3.188], [7.81, 2.184, 8.191], [2.601, 4.694, 1.579], [6.725, 0.954, 2.624], [6.62, 5.569, 10.286], [8.817, 4.24, 0.96], [7.934, 8.191, 10.733], [8.331, 2.041, 5.19], [0.339, 9.236, 8.431], [0.286, 2.404, 5.586], [7.078, 8.948, 5.757], [8.042, 4.743, 3.881], [3.957, 10.101, 8.334], [8.959, 8.287, 6.959], [4.664, 6.879, 1.327]]}}, "run_times": ["melt and quench on the learned potential PET-MAD-S 1.6 (with VASP's single points, to correct its pressure), 6 runs (99 to 102 atoms): 2,800 to 7,708 s each on 4 vCPUs (AMD EPYC, Intel Xeon).", "r²SCAN+rVV10 relaxation in VASP, 6 runs (99 to 102 atoms): 373 to 1,316 s each on 16 vCPUs (AMD EPYC).", "r²SCAN response to a field in VASP, 4 runs (99 atoms): 1,280 to 1,592 s each on 16 vCPUs (AMD EPYC).", "r²SCAN response to a field in VASP (again, by damped steps, as the Born charges had missed their sum rule), 3 runs (99 atoms): 1,420 to 2,184 s each on 16 vCPUs (AMD EPYC).", "r²SCAN+rVV10 force constants in VASP, 4 runs (99 atoms): 484 to 595 s each on 16 vCPUs (AMD EPYC, Intel Xeon).", "r²SCAN+rVV10 elastic constants in VASP, 5 runs (99 to 102 atoms): 884 to 1,182 s each on 16 vCPUs (AMD EPYC).", "HSE06 levels in VASP, 4 runs (99 atoms): 92 to 196 s each on 16 vCPUs (AMD EPYC).", "r²SCAN optical spectrum in VASP, 4 runs (99 atoms): 510 to 707 s each on 16 vCPUs (AMD EPYC).", "r²SCAN+rVV10 elastic constants in VASP, with no result: 1,281 s on 16 vCPUs (AMD EPYC)."]}